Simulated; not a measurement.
{"formula": "Sc3Fe2Zn", "space_group": "P4/mmm", "property": "orbital make-up of the electronic states", "method": {"name": "r²SCAN, with Löwdin's projections of the states", "program": "our DFT code", "known_error": "In our tests on 61 crystals, our DFT code and VASP agreed within 0.05 eV on a centre and 1 point on a share nine times in ten, but another choice of orbitals often changes a share by 10 to 60% of itself, and typically moves a centre by 0.1 eV, or by 0.3 for an early metal's d and 0.7 for a metal's p."}, "notes": ["Our DFT code projects the states on free atoms' orbitals, made orthogonal by Löwdin's method, and our own script averages over energy, so counts and shares are approximate.", "A shell's centre is the mean energy of the middle 80% of its filled states, over all its element's atoms, and its marks are the means around their 10% and 90% points. Its count includes its share of the bonds, so a formally empty shell has one too.", "In our tests against measurement (in arXiv:1505.05245 and arXiv:2007.11150), r²SCAN put the d states of Zn and Cd 1.6 to 3.2 eV too high.", "Energies are from the Fermi level, and states are counted down to −12 eV, or −17 for Sc 3d and Zn 3d. A shell may have gaps between its marks, so its centre is a mean and needn't be a level. Weight in a distant band can pull a mark far out, and the centre too.", "Densities of states are of both spins, and are converged to about 5%, except beside narrow peaks and in dips. Those at the Fermi level are averaged over about 0.1 eV, so beside a steep edge they take in its tail.", "The rest of the states lies in shells that aren't named, such as most elements' outer s, or in no orbital, as between the atoms. Most metals' empty p shells aren't projected on, so their neighbours' counts and shares take in part of that weight.", "The d shell of Sc is wide enough to take in part of the neighbours' states, so its weight in the filled states and at the Fermi level can be too high.", "The remaining notes are on the crystal's structure and ground state.", "r²SCAN puts the magnetic metals Cr, Fe and Co too low in energy beside many of their compounds, so one that has been made can seem unstable, most of all where that element is among its competing phases.", "r²SCAN can give a metal moments that are too large, or that the real one lacks, and can choose the wrong order."], "caution": "The crystal's structure or ground state is in some doubt; see the notes after the results.", "structure": {"cell": {"a": 3.348, "c": 9.393}, "sites": [["Sc", "1a", 0, 0, 0], ["Sc", "2g", 0, 0, 0.3201], ["Fe", "2h", 0.5, 0.5, 0.1417], ["Zn", "1d", 0.5, 0.5, 0.5]], "relaxed_in": "r²SCAN", "starting_structure": "a calculated one from the Alexandria database"}, "values": {"filled_shells": {"Sc 3d": {"electrons_per_atom": 2.0, "centre_eV": -1.59, "lower_mark_eV": -3.7, "upper_mark_eV": -0.3}, "Fe 3d": {"electrons_per_atom": 6.8, "centre_eV": -2.36, "lower_mark_eV": -3.5, "upper_mark_eV": -0.7}, "Zn 3d": {"electrons_per_atom": 9.9, "centre_eV": -7.13, "lower_mark_eV": -7.2, "upper_mark_eV": -7.0}}, "states_at_the_fermi_level_per_eV_per_atom": 0.6, "mean_states_per_eV_per_atom_in_ranges_from_the_fermi_level": {"−1.5 to 0 eV": 0.95, "−0.3 to 0 eV": 0.65, "0 to 0.3 eV": 0.7, "0 to 1.5 eV": 0.9}, "shares_at_the_fermi_level_percent": {"Sc 3d": 50, "Fe 3d": 25, "the rest": 25}, "states_at_the_fermi_level_per_eV_per_atom_of_its_element": {"Sc 3d": 0.6, "Fe 3d": 0.45, "Zn 3d": 0.014}}, "ground_state": {"method": "r²SCAN", "program": "our DFT code", "energy_above_hull_meV_per_atom": 130, "magnetic_order": "ferromagnetic", "kind_of_order_is_decided_in_this_method": false}, "notes_on_the_results": {"notes": ["Within 1.5 eV of the Fermi level the density of states, per eV and atom and averaged over about 0.1 eV, is highest (1.38) at −0.75 eV. It stays above half of that from −1.28 to −0.23 eV. Within 1.5 eV of the Fermi level it is lowest (0.59) at −0.05 eV.", "The remaining notes are on the crystal's structure and ground state.", "The magnetic order is undecided, since the lowest states are too close to rank with confidence."]}, "run_times": {"this_property": ["Our DFT code, r²SCAN single point with density of states (6 atoms, 484 k-points, 2,800-point k-mesh for the density of states, spin-polarised): 30 s on 16 vCPUs (Intel Xeon)."]}}